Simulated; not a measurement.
{"formula": "NiGeP3", "space_group": "Cc", "property": "Bader charges", "method": {"name": "r²SCAN, with Bader's analysis of the density", "program": "our DFT code", "known_error": "In our tests on over 100 crystals, our DFT code's and VASP's mean charges of an element differed by 0.01 e in the median, and by about 0.3 e at most, in perchlorates, where our DFT code's match a calculation with all the electrons."}, "notes": ["Sites are numbered by element in the order of the structure's list, and are given only where an element's atoms differ by 0.05 e or more.", "A Bader charge is not an oxidation state: in a salt it's usually smaller, and in an alloy it also counts how the atoms share the space.", "Our own script averages the atoms' charges, and gives any maximum of the density on a bond between two like atoms of a non-metal or metalloid to those atoms.", "Electrons between the atoms, as in an electride, count as an atom's unless the density has a maximum there."], "structure": {"cell": {"a": 5.28, "b": 10.638, "c": 6.133, "beta": 111.85}, "sites": [["Ni", "4a", 0, 0.0915, 0], ["Ge", "4a", 0.2243, 0.4352, 0.0814], ["P", "4a", 0.2156, 0.2622, 0.5476], ["P", "4a", 0.2358, 0.0702, 0.4056], ["P", "4a", 0.2644, 0.2325, 0.9191]], "relaxed_in": "r²SCAN", "starting_structure": "a calculated one from the Alexandria database"}, "values": {"mean_charges_e": {"Ni": 0.08, "Ge": 0.43, "P": -0.17}, "charges_of_unlike_sites_e": {"P1": -0.05, "P2": -0.26, "P3": -0.19}, "mean_basin_volumes_Å3": {"Ni": 11.6, "Ge": 17.0, "P": 17.1}}, "ground_state": {"method": "r²SCAN", "program": "our DFT code", "energy_above_hull_meV_per_atom": 56, "magnetic_order": "none"}, "run_times": {"this_property": ["Our DFT code, r²SCAN single point with Bader charges (10 atoms, 640 k-points): 23 s on 16 vCPUs (AMD EPYC)."]}}